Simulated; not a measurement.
{"formula": "Ba3Sc4O9", "space_group": "R-3m", "property": "vacancy", "of": {"defect": "O vacancy", "site": ["O", "18h", 0.1614, 0.8386, 0.7769], "charge": 0}, "method": {"name": "r²SCAN supercell, relaxed in a fixed cell", "program": "dft", "known_error": "In 25 pure metals the vacancy's energy was 0.3 eV from the measured one on average and up to 1.1 eV off, and O's in twelve oxides 0.8 eV and up to 1.9; no alloy or metallic compound was checked, and of magnetic compounds only two oxides, whose O vacancies were 0.3 and 0.9 eV too high."}, "notes": ["It is in a supercell of 64 atoms that repeats every 10.4 Å.", "In the compound the chemical potential of O is at most its element's, and wherever it is lower, the vacancy costs less by as much.", "Only the neutral defect was calculated, though in a crystal with a gap a charged one may cost less.", "An element's sites are numbered in the order in which the structure lists them.", "The remaining notes are on the crystal's structure and ground state.", "The gap in r²SCAN is typically 20 to 30% too narrow, by our tests."], "values": {"formation_energy_with_its_atom_put_in_its_element_eV": 6.65, "the_same_with_no_atom_moved_eV": 6.75, "element_as": "O₂ molecules", "change_of_net_moment_muB": 0.0}, "structure": {"cell": {"a": 5.789, "c": 23.816}, "sites": [["Ba", "3a", 0, 0, 0], ["Ba", "6c", 0, 0, 0.4211], ["Sc", "6c", 0, 0, 0.1577], ["Sc", "6c", 0, 0, 0.2821], ["O", "9e", 0.5, 0, 0], ["O", "18h", 0.1614, 0.8386, 0.7769]], "relaxed_in": "r²SCAN", "starting_structure": "a calculated one, made by putting other elements into a structure from the Materials Project or the Crystallography Open Database and relaxing it with the learned potential PET-OMat"}, "ground_state": {"method": "r²SCAN", "program": "dft", "energy_above_hull_meV_per_atom": 0, "magnetic_order": "none"}, "notes_on_the_results": {"notes": ["Of the sites that DFT relaxed, the cheapest is O2.", "Relaxing moves the nearest atoms: 3 Sc by 0.04 Å outwards on average.", "The crystal's gap in r²SCAN is 3.97 eV, and the vacancy leaves 2.0 electrons in it, about 3.0 eV above the valence band.", "A learned potential (PET-OMat) gave DFT its first guesses, and found no other low minimum by pushing the atoms around this vacancy. Also relaxed: O1, 0.13 eV higher (its largest move is Ba's 0.05 Å and its highest filled level lies about 3.0 eV above the valence band)."]}, "run_times": {"this_property": ["The learned potential PET-OMat, relaxations of a supercell with a vacancy (63 atoms, 2 defect positions): 38 s on 16 vCPUs (AMD EPYC).", "r²SCAN relaxation in a fixed cell, 3 runs (9 k-points): from 19 s (63 atoms, 6 steps) to 62 s (63 atoms, 8 steps) on 16 vCPUs, summing to 1.7 min.", "r²SCAN single point, 8 runs (63 atoms): from 12 s (9 k-points) to 42 s (9 k-points, spin-polarised) on 16 vCPUs (AMD EPYC), summing to 3.4 min.", "r²SCAN single point, 2 runs (16 atoms): 5 s (36 k-points) and 7 s (108 k-points) on 4 vCPUs (AMD EPYC).", "Together these used 92 vCPU-minutes.", "Its runs, timed or not, include those on the perfect crystal, but not any shared ones behind its element's energy."]}}